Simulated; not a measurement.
{"series": "Single impacts of Ar at 50 eV on Si₀.₅Ge₀.₅(100)-(2×1), with one H on each dimer atom, along the normal", "what_changes": "the aim", "about": "These values are gathered from the members' own records, and the series may have further members that aren't given here. A pair of members is compared in the methods that have both. The methods disagree on it if two put it in opposite orders, each by more than any stated margin, and it's otherwise too close to tell if one is within that margin. Signs are counted likewise. A percentage is null where the mean size is within the margin. Agreement between methods doesn't show that they're right.", "quantities": [{"quantity": "the share of its energy that the projectile takes away, in %", "methods_and_checks": ["Each value is from one trajectory of a neutral atom into a slab at rest, by Born–Oppenheimer dynamics in VASP in the functional that is named. It hasn't been checked against measurements. The periodic cells are small, which can change what leaves and the damage. Such cells were tested against much larger ones with Ar, on a learned potential. Where either cell lost an atom off its top, both lost as many in about 70%. The counts of broken bonds differed by 28% of their mean. Bonds are judged by distance."], "members": [{"member": "a point 0.1 Å from the highest Si atom", "note": "In r²SCAN: The Ar is reflected, and keeps 0.36 eV (0.7% of its energy). Knocked off the top: H. The impact reaches the slab's back, so the slab wasn't relaxed. Its own record lists a doubt.", "r²SCAN": 0.7}, {"member": "point 1 of an evenly scattered sequence", "note": "In r²SCAN: The Ar is still trapped at the end, and once relaxed lies 2.8 Å beneath the host's top, 2.63 Å from the nearest Si. Knocked off the top: H₂ (stretched, or already in pieces). Once relaxed, atoms of the slab that have moved by over 1 Å: 2 Ge and 3 Si (the deepest began 2.8 Å beneath the host's top). The furthest move is 2.02 Å. Bonds between its remaining atoms that are broken: 2 Si–Si and 2 Ge–Si. New ones: 2 Si–Si and 1 Ge–Si (2.42 to 2.68 Å). Its own record lists a doubt.", "r²SCAN": 0.0}]}, {"quantity": "the projectile's greatest depth beneath the host's highest atom, in Å", "methods_and_checks": ["Each value is from one trajectory of a neutral atom into a slab at rest, by Born–Oppenheimer dynamics in VASP in the functional that is named. It hasn't been checked against measurements."], "members": [{"member": "a point 0.1 Å from the highest Si atom", "note": "Its own record lists a doubt.", "r²SCAN": -0.26}, {"member": "point 1 of an evenly scattered sequence", "note": "Its own record lists a doubt.", "r²SCAN": 4.41}]}, {"quantity": "the greatest kinetic energy of any of the slab's atoms, in eV", "methods_and_checks": ["Each value is from one trajectory of a neutral atom into a slab at rest, by Born–Oppenheimer dynamics in VASP in the functional that is named. It hasn't been checked against measurements."], "members": [{"member": "a point 0.1 Å from the highest Si atom", "note": "Its own record lists a doubt.", "r²SCAN": 34.89}, {"member": "point 1 of an evenly scattered sequence", "note": "Its own record lists a doubt.", "r²SCAN": 9.0}]}, {"quantity": "the potential energy at the step with the greatest force on the projectile, in eV", "methods_and_checks": ["Single points in VASP on structures from one r²SCAN trajectory for each member, counted from the slab at rest and the projectile far away. All the methods share those structures, and what an impact leaves is partly chance, so their agreement doesn't make a jump between members a trend. No such energy has been checked against a measurement."], "members": [{"member": "a point 0.1 Å from the highest Si atom", "note": "Its own record lists a doubt.", "r²SCAN": 19.97, "r²SCAN+rVV10": 19.79, "PBEsol": 19.16, "RPBE": 20.48}, {"member": "point 1 of an evenly scattered sequence", "note": "Its own record lists a doubt.", "r²SCAN": 11.57, "r²SCAN+rVV10": 11.39, "PBEsol": 10.72, "RPBE": 11.88}], "agreement": {"margin": 0.2, "all methods": {"on_each_member's_sign": {"agree": 2, "disagree": 0}, "on_each_pair's_order": {"agree": 1, "disagree": 0}}, "r²SCAN+rVV10 against r²SCAN": {"on_each_member's_sign": {"agree": 2, "disagree": 0}, "on_each_pair's_order": {"agree": 1, "disagree": 0}, "mean_difference": -0.18, "mean_absolute_difference_as_percent_of_the_mean_size": 1.1, "mean_absolute_difference_in_changes_between_members_as_percent_of_their_mean_size": 0.0}, "PBEsol against r²SCAN": {"on_each_member's_sign": {"agree": 2, "disagree": 0}, "on_each_pair's_order": {"agree": 1, "disagree": 0}, "mean_difference": -0.83, "mean_absolute_difference_as_percent_of_the_mean_size": 5.3, "mean_absolute_difference_in_changes_between_members_as_percent_of_their_mean_size": 0.5}, "RPBE against r²SCAN": {"on_each_member's_sign": {"agree": 2, "disagree": 0}, "on_each_pair's_order": {"agree": 1, "disagree": 0}, "mean_difference": 0.41, "mean_absolute_difference_as_percent_of_the_mean_size": 2.6, "mean_absolute_difference_in_changes_between_members_as_percent_of_their_mean_size": 2.4}}}]}